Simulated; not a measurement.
{"formula": "KGaThCl6", "space_group": "P-31c", "property": "relaxed structure and formation energy", "method": {"name": "r²SCAN+rVV10", "program": "our DFT code"}, "notes": ["A learned potential took the relaxation's first steps, and DFT finished it. No distortion of lower symmetry was looked for, except any that an order of spins or orbitals brings, so the crystal may be unstable against one.", "The values with spin–orbit coupling rest on a further run, with no atom moved. All the others leave it out. In our tests on ThN and ThTe, the coupling raised the formation energy by 0.01 eV per atom in our DFT code, but by 0.06 and 0.03 in VASP.", "The hull is built from a list of measured and predicted phases of these elements, in the same method. Most of those were relaxed by a learned potential and then loosely by DFT, which in a few left the potential's cell as it was.", "In our tests the cohesive energies of Th to Cm missed by up to 1 eV per atom.", "The formation energy is relative to bcc K, α-Ga, fcc Th and Cl₂ molecules.", "Our list of phases has no other structure of this formula, so none was compared.", "Thorium has no stable isotope, so this crystal is radioactive.", "The gap of a halide in r²SCAN+rVV10 is typically 25 to 35% too narrow, by our tests."], "values": {"formation_energy_eV_per_atom": -2.075, "energy_above_hull_meV_per_atom": 123, "cohesive_energy_eV_per_atom": 4.09, "band_gap_eV": 3.88, "gap_is_direct": true, "least_direct_gap_eV": 3.88, "density_g_per_cm3": 3.17, "volume_Å3_per_atom": 32.26, "magnetic_order": "none", "formation_energy_with_spin_orbit_eV_per_atom": -2.075, "band_gap_with_spin_orbit_eV": 3.82, "least_direct_gap_with_spin_orbit_eV": 3.82, "dimensions_of_bonding": 3, "is_polar": false, "nearest_neighbours_Å": {"Th–Cl": 2.69, "Ga–Cl": 3.01, "K–Cl": 3.1}, "neighbours": {"K": "6 Cl at 3.10 Å [KCl₆ octahedron, angles 75 to 98°]", "Ga": "6 Cl at 3.01 Å [GaCl₆ octahedron, angles 80 to 100°]", "Th": "6 Cl at 2.69 Å [ThCl₆ octahedron]", "Cl": "1 Th at 2.69 Å, 1 Ga at 3.01 Å and 1 K at 3.10 Å"}, "lowest_mixture_of_other_formulas": [{"formula": "KThCl5", "space_group": "C2/c", "share_of_atoms": 0.518, "formation_energy_eV_per_atom": -2.548, "structure_is_from": "our own calculations"}, {"formula": "KGaCl4", "space_group": "P2_1/c", "share_of_atoms": 0.222, "formation_energy_eV_per_atom": -1.789, "structure_is_from": "the Materials Project"}, {"formula": "ThCl4", "space_group": "I4_1/a", "share_of_atoms": 0.185, "formation_energy_eV_per_atom": -2.589, "structure_is_from": "the Materials Project"}, {"formula": "Ga", "share_of_atoms": 0.074}], "energy_above_that_mixture_meV_per_atom": 123}, "structure": {"cell": {"a": 7.577, "c": 11.68}, "sites": [["K", "2c", "1/3", "2/3", 0.25], ["Ga", "2b", 0, 0, 0], ["Th", "2d", "2/3", "1/3", 0.25], ["Cl", "12i", 0.0409, 0.3692, 0.6215]], "relaxed_in": "r²SCAN+rVV10", "before_relaxation": {"source": "a calculated one from the Alexandria database", "space_group": "P-31c", "cell": {"a": 7.679, "c": 12.354}, "sites": [["K", "2c", "1/3", "2/3", 0.25], ["Ga", "2b", 0, 0, 0], ["Th", "2d", "2/3", "1/3", 0.25], ["Cl", "12i", 0.0467, 0.3721, 0.6269]]}}, "notes_on_the_results": {"notes": ["Through its 6 Cl, Ga shares corners with 6 Th. Through its 6 Cl, Th shares corners with 6 Ga. That count leaves out K.", "No moments survive from a start with parallel spins.", "The band gap is direct, at Γ."], "on_the_method": {"known_error": "On compounds with a large volume per atom in our tests, it missed measured formation enthalpies by 0.06 eV per atom and volumes by 1.7% on average. Its competing phases and elements may have used any of our builds. Put on one zero, their energies agreed within 0.13 meV per atom in nine of ten, but about one magnetic run in fifty ended in another state."}}, "run_times": {"relaxation_and_ground_state": ["The learned potential PET-MAD, first guess at the structure, which DFT may not use (18 atoms): 9 s on 4 vCPUs (Intel Xeon).", "Our DFT code, r²SCAN+rVV10 single point, 2 runs (18 atoms): 5 s (12 k-points) and 11 s (18 k-points, spin-polarised) on 4 vCPUs (AMD EPYC).", "Our DFT code, r²SCAN+rVV10 relaxation, 2 runs (18 atoms): 14 s (81 k-points, 2 steps) and 20 s (18 k-points, 7 steps) on 16 vCPUs (Intel Xeon).", "Our DFT code, r²SCAN+rVV10 single point with band energies (18 atoms, 18 k-points, bands at 24 k-points): 13 s on 16 vCPUs (Intel Xeon).", "Our DFT code, r²SCAN+rVV10 single point with band energies (18 atoms, 18 k-points, bands at 3 k-points): 7 s on 4 vCPUs (AMD EPYC).", "Our DFT code, r²SCAN+rVV10+SOC single point with band energies (18 atoms, 12 k-points, bands at 6 k-points): 9 s on 16 vCPUs (Intel Xeon).", "Together these used 17 vCPU-minutes."]}}